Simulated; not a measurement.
{"formula": "Co8N", "space_group": "Fm-3m", "property": "Bader charges", "method": {"name": "r²SCAN, with Bader's analysis of the density", "program": "our DFT code", "known_error": "In our tests on over 100 crystals, our DFT code's and VASP's mean charges of an element differed by 0.01 e in the median, and by about 0.3 e at most, in perchlorates, where our DFT code's match a calculation with all the electrons."}, "notes": ["Sites are numbered by element in the order of the structure's list, and are given only where an element's atoms differ by 0.05 e or more.", "A Bader charge is not an oxidation state: in a salt it's usually smaller, and in an alloy it also counts how the atoms share the space.", "Our own script averages the atoms' charges, and gives any maximum of the density on a bond between two like atoms of a non-metal or metalloid to those atoms.", "Electrons between the atoms, as in an electride, count as an atom's unless the density has a maximum there.", "The remaining notes are on the crystal's structure and ground state.", "r²SCAN can give a metal moments that are too large, or that the real one lacks, and can choose the wrong order.", "r²SCAN puts the magnetic metals Cr, Fe and Co too low in energy beside many of their compounds, so this crystal's energy above the hull may be too high."], "values": {"mean_charges_e": {"Co": 0.16, "N": -1.31}, "charges_of_unlike_sites_e": {"Co1": 0.12, "Co2": 0.18}, "mean_basin_volumes_Å3": {"Co": 10.6, "N": 7.6}}, "structure": {"cell": {"a": 7.171}, "sites": [["Co", "8c", 0.25, 0.25, 0.25], ["Co", "24e", 0.2617, 0, 0], ["N", "4a", 0, 0, 0]], "relaxed_in": "r²SCAN", "starting_structure": "a calculated one from the Open Quantum Materials Database"}, "ground_state": {"method": "r²SCAN", "program": "our DFT code", "energy_above_hull_meV_per_atom": 86, "magnetic_order": "ferromagnetic"}, "run_times": {"this_property": ["Our DFT code, r²SCAN single point with Bader charges (9 atoms, 1,024 k-points, spin-polarised): 52 s on 4 vCPUs (AMD EPYC)."]}}